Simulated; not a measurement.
{"formula": "LaNI", "space_group": "C2/m", "property": "band gap", "method": {"name": "HSE06, without phonons or spin–orbit coupling, but for the values that name the coupling", "program": "dft", "known_error": "In our tests on 150 semiconductors to which it gave 1 to 4 eV, HSE06 missed the measured gap by 0.3 eV on average, and was up to about 1 eV too narrow in ionic ones."}, "notes": ["HSE06's band edges were sought on its k-mesh, at points where the ground state's bands lie at or near their edges, and where its own levels pointed to a narrower gap. So a place that symmetry doesn't fix is usually taken from those bands, and is only rough.", "The change that spin–orbit coupling makes to the gap is from HSE06 made self-consistent with it.", "Coordinates of k are in the reciprocal axes of the conventional cell."], "values": {"band_gap_eV": 1.28, "gap_type": "indirect", "valence_top_at": "near k = (0.57, 0.37, 0.25)", "conduction_bottom_at": "zone-boundary point k = (1, 0, −0.5)", "least_direct_gap_eV": 1.41, "least_direct_gap_at": "zone-boundary point k = (1, 0, 0)", "band_gap_with_spin_orbit_eV": 1.28, "least_direct_gap_with_spin_orbit_eV": 1.41}, "structure": {"cell": {"a": 7.642, "b": 3.951, "c": 10.572, "beta": 92.89}, "sites": [["La", "4i", 0.1459, 0, 0.1255], ["N", "4i", 0.4172, 0, 0.0256], ["I", "4i", 0.1665, 0, 0.6636]], "relaxed_in": "r²SCAN+rVV10", "starting_structure": "a calculated one from the Alexandria database"}, "ground_state": {"method": "r²SCAN+rVV10", "program": "dft", "energy_above_hull_meV_per_atom": 37, "band_gap_eV": 0.83, "band_gap_with_spin_orbit_eV": 0.82, "magnetic_order": "none"}, "run_times": {"this_property": ["HSE06 single point with band energies, 2 runs (6 atoms): 15 s (98 k-points, bands at 5 k-points) and 17 s (30 k-points, bands at 2 k-points) on 16 vCPUs.", "HSE06+SOC single point with band energies (6 atoms, 30 k-points, bands at 2 k-points): 42 s on 16 vCPUs (AMD EPYC).", "Together these used 20 vCPU-minutes."]}}